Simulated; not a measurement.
{"formula": "Mg2Zn3Ga", "space_group": "Cm", "property": "optical response and colour of a metal", "method": {"name": "r²SCAN", "program": "dft", "known_error": "In our tests on 21 metals, its reflectance near 633 nm missed the measured one by 4 percentage points in the median, but by 19 to 28 in copper, TiN and AuAl₂, and in an earlier test by 38 in VN."}, "notes": ["The spectrum is that of independent particles, without local fields or spin–orbit coupling. The free electrons' damping isn't calculated, but taken as 0.1 eV. The transitions between bands are smeared by 0.1 eV, and their lifetimes, which would smooth peaks and dips, are left out.", "A reflectance is a flat surface's at normal incidence, and the colour is that of its mirror reflection in daylight. They and ε are means over polarisations. The film is free-standing and has that mean ε, and the sunlight is AM1.5G. The sphere is far smaller than the wavelength, and a value for a range is a mean over photon energy. The dip is the lowest clear local minimum from 390 to 750 nm, and its place is only rough.", "The lowest plasmon is taken as the first energy at which ε₁ rises through zero with an ε₂ under 2, or under 5 if that zero is sharp. The strongest peak of energy loss can lie far higher. Over 8 eV ε₁ often grazes zero, so the plasmon can be many eV wide, and another zero could have counted. Its energy hasn't been tested against measurement."], "structure": {"cell": {"a": 9.911, "b": 4.246, "c": 6.499, "beta": 131.28}, "sites": [["Mg", "2a", 0, 0, 0], ["Mg", "2a", 0.0879, 0, 0.59], ["Zn", "2a", 0.3794, 0, 0.1735], ["Zn", "2a", 0.3822, 0, 0.5882], ["Zn", "2a", 0.7085, 0, 0.003], ["Ga", "2a", 0.7077, 0, 0.4134]], "relaxed_in": "r²SCAN", "starting_structure": "a calculated one from the Alexandria database"}, "values": {"unscreened_plasma_energy_of_free_electrons_eV": 7.32, "least_unscreened_plasma_energy_over_polarisations_eV": 7.07, "polarisation_of_plasmon_and_onset": "none, as they are those of the mean ε", "lowest_plasmon_eV": 12.64, "interband_onset_eV": null, "reflectance_percent": {"450 nm": 78, "550 nm": 74, "633 nm": 65, "650 nm": 64}, "permittivity_at_633_nm": {"ε1": -4.7, "ε2": 33}, "dip_in_reflectance": {"wavelength_nm": 660, "reflectance_percent": 64}, "interband_ε2": {"0.5 eV": 31, "0.75 eV": 31, "1 eV": 42, "1.25 eV": 46, "1.5 eV": 34, "2 eV": 35, "3 eV": 13, "5 eV": 2.1}, "plasmonic_quality_−ε1/ε2_at_633_nm": 0.14, "colour_CIELAB": {"L*": 88, "a*": -4, "b*": -4, "C*": 6}, "sunlight_absorbed_by_an_opaque_piece_percent": 26, "daylight_through_a_10_nm_film_percent": 9, "width_of_hyperbolic_range_eV": 0.0, "absorption_of_a_small_sphere_in_water_um2_per_um3": {"400 to 700 nm": 7.2, "700 to 1350 nm": 3.4}, "mean_interband_ε2_from_800_to_2500_nm": 37}, "ground_state": {"method": "r²SCAN", "program": "dft", "energy_above_hull_meV_per_atom": 45, "magnetic_order": "none"}, "notes_on_the_results": {"notes": ["The free electrons' plasma energy is 7.32 eV (7.6 along b, 7.3 at 22° from c and 7.1 at 63° from a). With the transitions between bands, the lowest plasmon lies at 12.64 eV, where the mean ε₁ rises through zero and ε₂, with the free electrons' part, is 0.38.", "Up to 8 eV, the mean ε₂ of the transitions between bands has local peaks of 48 at 1.2 eV and 40 at 2.2 eV. It is already over 1 at 0.3 eV, the lowest energy that is looked at, so no onset is given. A clear window, in which it stays under 1 just above the plasmon, is looked for only where the plasmon lies under 5 eV.", "At 633 nm, by axis, ε is −17 + 32i at 13° from c, −12 + 36i at 54° from a and 14 + 30i along b. Depending on the polarisation, the reflectance runs from 56 to 71%, a contrast of 15 points.", "Between 0.5 and 5 eV, a small sphere of it in water absorbs with its most prominent peak at 1.84 eV, where its cross-section for each volume is 6.3 μm² per μm³ and ε is 2.0 + 22i for the polarisation that absorbs most. By 5 eV that cross-section has risen further, to 86. The sphere's plasmon needs ε₁ near −3.5 and a small ε₂.", "From 1.82 eV to 2.14 eV, ε₁ is negative for one polarisation and positive for another, and that is the widest of several such stretches. But to count as hyperbolic it has to be larger in size than ε₂ in both, and no such range is 0.05 eV wide. Within that stretch it comes nearest at 1.96 eV, where ε is −17 + 32i at 13° from c and 14 + 30i along b."]}, "run_times": {"this_property": ["r²SCAN single point with independent-particle optics (6 atoms, 600 k-points, 300-point k-mesh for the optics, 67 bands, k·p interpolation between the k-points): 92 s on 4 vCPUs (AMD EPYC)."]}}